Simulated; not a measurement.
{"formula": "Li2Rh3B2", "space_group": "Pbam", "property": "Bader charges", "method": {"name": "r²SCAN, with Bader's analysis of the density", "program": "our DFT code", "known_error": "In our tests on over 100 crystals, our DFT code's and VASP's mean charges of an element differed by 0.01 e in the median, and by about 0.3 e at most, in perchlorates, where our DFT code's match a calculation with all the electrons."}, "notes": ["A Bader charge is not an oxidation state: in a salt it's usually smaller, and in an alloy it also counts how the atoms share the space.", "Our own script averages the atoms' charges, and gives any maximum of the density on a bond between two like atoms of a non-metal or metalloid to those atoms.", "Electrons between the atoms, as in an electride, count as an atom's unless the density has a maximum there."], "values": {"mean_charges_e": {"Li": 0.85, "Rh": -0.52, "B": -0.07}, "mean_basin_volumes_Å3": {"Li": 3.2, "Rh": 18.4, "B": 7.7}}, "structure": {"cell": {"a": 5.753, "b": 9.461, "c": 2.828}, "sites": [["Li", "4g", 0.161, 0.4256, 0], ["Rh", "2b", 0, 0, 0.5], ["Rh", "4h", 0.1664, 0.7216, 0.5], ["B", "4g", 0.0631, 0.1688, 0]], "relaxed_in": "r²SCAN", "starting_structure": "a calculated one from the Materials Project"}, "ground_state": {"method": "r²SCAN", "program": "our DFT code", "energy_above_hull_meV_per_atom": 0, "magnetic_order": "none"}, "run_times": {"this_property": ["Our DFT code, r²SCAN single point with Bader charges (14 atoms, 576 k-points): 14 s on 16 vCPUs (AMD EPYC)."]}}